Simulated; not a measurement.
{"formula": "Rb7N12Se", "space_group": "R-3", "property": "Bader charges", "method": {"name": "r²SCAN, with Bader's analysis of the density", "program": "our DFT code", "known_error": "In our tests on over 100 crystals, our DFT code's and VASP's mean charges of an element differed by 0.01 e in the median, and by about 0.3 e at most, in perchlorates, where our DFT code's match a calculation with all the electrons."}, "notes": ["A Bader charge is not an oxidation state: in a salt it's usually smaller, and in an alloy it also counts how the atoms share the space.", "Our own script averages the atoms' charges, and gives any maximum of the density on a bond between two like atoms of a non-metal or metalloid to those atoms.", "Electrons between the atoms, as in an electride, count as an atom's unless the density has a maximum there.", "The remaining notes are on the crystal's structure and ground state.", "r²SCAN makes azides too stable beside N₂. So an azide can seem stable though the real one would release energy by giving off N₂.", "r²SCAN can give a metal moments that are too large, or that the real one lacks, and can choose the wrong order."], "values": {"mean_charges_e": {"Rb": 0.83, "N": -0.36, "Se": -1.46}, "mean_basin_volumes_Å3": {"Rb": 26.8, "N": 17.0, "Se": 44.2}}, "structure": {"cell": {"a": 14.508, "c": 7.171}, "sites": [["Rb", "3a", 0, 0, 0], ["Rb", "18f", 0.0519, 0.2385, 0.6643], ["N", "18f", 0.0435, 0.2532, 0.2365], ["N", "18f", 0.0467, 0.2392, 0.0779], ["Se", "3b", 0, 0, 0.5]], "relaxed_in": "r²SCAN", "starting_structure": "a calculated one from the Alexandria database"}, "ground_state": {"method": "r²SCAN", "program": "our DFT code", "energy_above_hull_meV_per_atom": 37, "magnetic_order": "ferromagnetic", "kind_of_order_is_decided_in_this_method": false}, "run_times": {"this_property": ["Our DFT code, r²SCAN single point with Bader charges (20 atoms, 640 k-points, spin-polarised): 2.8 min on 16 vCPUs (Intel Xeon)."]}}